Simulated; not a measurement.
{"material": "amorphous Zr₀.₆Tm₀.₄O₁.₅₄N₀.₁₇ on Si", "family": "amorphous insulators on silicon, germanium and other cubic channels", "design": {"channel": "Si", "host": "Zr", "guest": "Tm", "share": 0.4, "nitrogen": 0.1}, "what": "one periodic stack of amorphous Zr₀.₆Tm₀.₄O₁.₅₄N₀.₁₇ and Si(001), with two interfaces", "formula": "Tm16Zr24N8O76Si88", "method": "A stack is periodic, with two abrupt interfaces on Si(001), and has no native oxide, interlayer, hydrogen or fixed charge. The insulator has just enough extra anions to take the electrons of the faces' cut bonds. The insulator was melted and quenched between the faces by the learned potential PET-MAD, with every mass set to 25 u, under restraints that keep the channel whole, its back bonds free of anions, the anions apart and the film unpolarised. Then r²SCAN relaxed it for up to about eight steps at one k-point, with the channel's inner planes held, and lined up the two sides by the potentials at their atoms. The insulator's edges are medians over 6 cells of the glass alone, which PET-MAD quenched and r²SCAN relaxed. They are from PBE0 with 1/ε∞ of exact exchange, in one snapshot of PET-MAD's zero-point and 300 K vibrations. The channel's edges are HSE06's at r²SCAN's lattice, with the valence edge raised as spin–orbit coupling raises r²SCAN's. The code is our DFT code, but for the channel's lattice and spin–orbit shift and the glass's ε∞, which are VASP's.", "check_against_measurements": {"summary": "This method failed its check, against internal photoemission from one group on 12 channels and photoemission from seven groups on silicon. Between channels, a change in the insulator's conduction edge over the channel's valence edge was 0.68 eV off (root mean square), where 0.5 was allowed and predicting no change gives 0.70. A change of insulator was 0.69 eV off for electrons, against 0.64, and 0.87 for holes, against 0.92. Without silica, both were about twice as far off as predicting no change. Against internal photoemission, the conduction edges of insulators other than silica lay 0.5 eV too low on silicon, on average, and 0.5 eV too high on germanium. Barriers for holes were 0.7 eV too high on average, and Al₂O₃'s and HfO₂'s on silicon 0.9 to 2.3 eV too high. Nine of the alloy channels weren't compared, SiGe among them. The channel's gap, which the barrier for electrons subtracts, is unchecked, as are the density, the permittivity and the bonds.", "properties": {}}, "known_limit": "Where our DFT code holds a lanthanide's 4f shell in the core, it uses pslibrary's PAW files with an added f projector. That projector was set by agreement with VASP, so a repeat in VASP isn't wholly independent.", "caveats": ["The potential feels no long-range field, and it sets where the ions near the interface end up, and so the interface's dipole. Melting eight pairs again in r²SCAN moved their mean barriers by up to 0.7 eV, and the standard errors leave that out.", "A stack has a gap if r²SCAN gives it over 0.3 eV at its one k-point. The others are averaged in, and the mean is unsound if they are the majority.", "The learned potential treated Tm as Lu. DFT has Tm with its 4f shell in the core, so the edges leave out any 4f levels.", "By our own rule, a cell is partly crystallised if its cations' strongest Bragg peak is over half a perfect crystal's. Glassy ones have 0.15 to 0.4 of it, and some lie between.", "The hybrid's gaps of these glasses can miss those of real films by about 2 eV either way. Silica's is 9.9 eV against a measured 8.9 (Afanas'ev and Stesmans, 2000)."], "why_null": "On silicon, melts by this potential put the conduction edges of Al₂O₃, AlN and ZrO₂ 0.9 to 1.7 eV below those from internal photoemission, so such melts' barriers are left null where the cations are mostly Al or mostly Zr.", "against_photoemission": "This very pair wasn't compared. In the check's ZrO₂ on Si, the insulator's conduction edge over the channel's valence edge is 0.57 eV below the median of 3 series of measurements (whose values span 1.0 eV), and the barrier for holes is 0.30 eV above the median of 3 series of measurements (whose values span 0.6 eV). Nitrogen moves the valence edge, and this design may miss by another amount.", "this_stack": {"electron_barrier_ev": null, "hole_barrier_ev": null, "r2scan_gap_at_one_k_point_ev": 1.302}, "mean_of_all_stacks": {"electron_barrier_ev": null, "hole_barrier_ev": null, "percent_with_a_gap": 100.0}, "partly_crystallised": false, "strongest_bragg_peak_of_the_cations": 0.299, "mean_atom_of_the_channel_faces": {"bonds_to_insulator_anions": 2.0, "bonds_to_insulator_cations": 0.0, "bonds_along_the_face": 0.0, "share_with_under_four_bonds": 0.0}, "largest_force_left_ev_angstrom": 0.34, "quench_ps": 13.8, "structure_from_learned_potential": {"lattice_angstrom": [[10.88, 0.0, 0.0], [0.0, 10.88, 0.0], [0.0, 0.0, 29.783]], "sites_fractional": [["Si", 0.981, 0.9858, 0.4608], ["Si", 0.2747, 0.28, 0.452], ["Si", 0.9853, 0.4772, 0.4514], ["Si", 0.2716, 0.7811, 0.4621], ["Si", 0.4834, 0.9886, 0.4613], ["Si", 0.7464, 0.3028, 0.4614], ["Si", 0.4782, 0.5043, 0.4509], ["Si", 0.7715, 0.7669, 0.4562], ["Si", 0.1266, 0.3736, 0.4066], ["Si", 0.383, 0.1292, 0.4123], ["Si", 0.1272, 0.8837, 0.4145], ["Si", 0.3646, 0.6415, 0.4099], ["Si", 0.6241, 0.3944, 0.4071], ["Si", 0.8654, 0.1388, 0.4196], ["Si", 0.6224, 0.8763, 0.4144], ["Si", 0.8792, 0.6276, 0.4098], ["Si", 0.995, 0.2443, 0.3666], ["Si", 0.2527, 0.0045, 0.3669], ["Si", 0.0071, 0.7548, 0.3663], ["Si", 0.2495, 0.5061, 0.3642], ["Si", 0.5054, 0.2532, 0.3654], ["Si", 0.7498, 0.0059, 0.3691], ["Si", 0.5023, 0.7534, 0.3657], ["Si", 0.7548, 0.5082, 0.363], ["Si", 0.125, 0.125, 0.3196], ["Si", 0.375, 0.375, 0.3196], ["Si", 0.125, 0.625, 0.3196], ["Si", 0.375, 0.875, 0.3196], ["Si", 0.625, 0.125, 0.3196], ["Si", 0.875, 0.375, 0.3196], ["Si", 0.625, 0.625, 0.3196], ["Si", 0.875, 0.875, 0.3196], ["Si", 0.0, 0.0, 0.274], ["Si", 0.25, 0.25, 0.274], ["Si", 0.0, 0.5, 0.274], ["Si", 0.25, 0.75, 0.274], ["Si", 0.5, 0.0, 0.274], ["Si", 0.75, 0.25, 0.274], ["Si", 0.5, 0.5, 0.274], ["Si", 0.75, 0.75, 0.274], ["Si", 0.125, 0.375, 0.2283], ["Si", 0.375, 0.125, 0.2283], ["Si", 0.125, 0.875, 0.2283], ["Si", 0.375, 0.625, 0.2283], ["Si", 0.625, 0.375, 0.2283], ["Si", 0.875, 0.125, 0.2283], ["Si", 0.625, 0.875, 0.2283], ["Si", 0.875, 0.625, 0.2283], ["Si", 0.0, 0.25, 0.1826], ["Si", 0.25, 0.0, 0.1826], ["Si", 0.0, 0.75, 0.1826], ["Si", 0.25, 0.5, 0.1826], ["Si", 0.5, 0.25, 0.1826], ["Si", 0.75, 0.0, 0.1826], ["Si", 0.5, 0.75, 0.1826], ["Si", 0.75, 0.5, 0.1826], ["Si", 0.125, 0.125, 0.137], ["Si", 0.375, 0.375, 0.137], ["Si", 0.125, 0.625, 0.137], ["Si", 0.375, 0.875, 0.137], ["Si", 0.625, 0.125, 0.137], ["Si", 0.875, 0.375, 0.137], ["Si", 0.625, 0.625, 0.137], ["Si", 0.875, 0.875, 0.137], ["Si", 0.9999, 0.9983, 0.0899], ["Si", 0.2493, 0.2472, 0.0885], ["Si", 0.005, 0.4932, 0.0915], ["Si", 0.2573, 0.7422, 0.0898], ["Si", 0.4985, 0.9979, 0.091], ["Si", 0.7445, 0.2534, 0.0902], ["Si", 0.5002, 0.4989, 0.0857], ["Si", 0.7494, 0.7488, 0.0901], ["Si", 0.1207, 0.3673, 0.0406], ["Si", 0.3675, 0.1115, 0.0433], ["Si", 0.1248, 0.8629, 0.0464], ["Si", 0.3802, 0.6265, 0.0358], ["Si", 0.6196, 0.3654, 0.0379], ["Si", 0.8647, 0.1219, 0.0456], ["Si", 0.6216, 0.8737, 0.0443], ["Si", 0.8766, 0.6153, 0.0478], ["Si", 0.9629, 0.2572, 0.9964], ["Si", 0.2583, 0.962, 0.9966], ["Si", 0.0144, 0.722, 0.0008], ["Si", 0.22, 0.5187, 0.9949], ["Si", 0.5082, 0.2055, 0.9943], ["Si", 0.7197, 0.0206, 0.9985], ["Si", 0.4928, 0.7827, 0.9884], ["Si", 0.7779, 0.4778, 0.9985], ["Zr", 0.8853, 0.5352, 0.7259], ["O", 0.516, 0.808, 0.5776], ["O", 0.6523, 0.2259, 0.7494], ["O", 0.9547, 0.9558, 0.8764], ["O", 0.4937, 0.6467, 0.7991], ["Zr", 0.3733, 0.9071, 0.6918], ["O", 0.2712, 0.3883, 0.8373], ["Zr", 0.6112, 0.6585, 0.5548], ["O", 0.2937, 0.9083, 0.6249], ["N", 0.643, 0.2824, 0.5024], ["Zr", 0.6108, 0.4031, 0.7388], ["Tm", 0.6734, 0.0337, 0.7334], ["O", 0.3839, 0.8378, 0.7556], ["O", 0.9719, 0.1792, 0.9471], ["O", 0.0603, 0.1474, 0.5966], ["O", 0.7293, 0.5792, 0.769], ["Tm", 0.1621, 0.7622, 0.6463], ["O", 0.5274, 0.0335, 0.511], ["O", 0.6223, 0.4023, 0.8093], ["O", 0.7442, 0.013, 0.6671], ["N", 0.5207, 0.564, 0.5015], ["O", 0.2514, 0.4554, 0.947], ["O", 0.2378, 0.7212, 0.5099], ["O", 0.1614, 0.9891, 0.9552], ["N", 0.5765, 0.7739, 0.939], ["O", 0.7922, 0.2492, 0.6037], ["O", 0.6905, 0.8698, 0.7759], ["Zr", 0.7072, 0.4107, 0.6201], ["Zr", 0.6409, 0.718, 0.7415], ["Tm", 0.0469, 0.7201, 0.8285], ["O", 0.9766, 0.6694, 0.5644], ["O", 0.952, 0.7854, 0.955], ["O", 0.0219, 0.4398, 0.849], ["Tm", 0.1712, 0.0762, 0.6504], ["O", 0.8505, 0.3914, 0.7747], ["O", 0.8725, 0.3927, 0.4765], ["Tm", 0.2125, 0.5547, 0.5458], ["O", 0.7805, 0.995, 0.5767], ["O", 0.173, 0.908, 0.6984], ["Zr", 0.3462, 0.6524, 0.7518], ["O", 0.9014, 0.6516, 0.8684], ["Tm", 0.908, 0.8596, 0.5496], ["N", 0.5438, 0.5275, 0.5991], ["Zr", 0.5203, 0.7119, 0.875], ["O", 0.0199, 0.993, 0.5129], ["Tm", 0.432, 0.2055, 0.6325], ["O", 0.9943, 0.8671, 0.6191], ["O", 0.3248, 0.387, 0.5565], ["Zr", 0.9805, 0.9788, 0.9389], ["Zr", 0.5084, 0.3999, 0.5389], ["O", 0.4574, 0.8883, 0.8631], ["Zr", 0.1899, 0.1756, 0.8235], ["O", 0.0098, 0.1075, 0.6928], ["Zr", 0.8072, 0.4957, 0.8334], ["O", 0.2639, 0.4878, 0.7159], ["O", 0.3498, 0.102, 0.6887], ["Zr", 0.3766, 0.9639, 0.8087], ["O", 0.7563, 0.5689, 0.9563], ["O", 0.7492, 0.7256, 0.5079], ["O", 0.738, 0.4907, 0.5542], ["O", 0.8541, 0.0594, 0.766], ["Tm", 0.889, 0.6988, 0.6369], ["O", 0.1665, 0.2327, 0.8913], ["N", 0.1593, 0.2754, 0.7639], ["O", 0.3732, 0.8769, 0.9771], ["Zr", 0.5545, 0.2073, 0.8161], ["Tm", 0.604, 0.9801, 0.9077], ["O", 0.4162, 0.2506, 0.9544], ["Tm", 0.8907, 0.0972, 0.6299], ["O", 0.4996, 0.0585, 0.7711], ["O", 0.3808, 0.3858, 0.4673], ["O", 0.7892, 0.9624, 0.9527], ["O", 0.3772, 0.1392, 0.8372], ["O", 0.5323, 0.0424, 0.6046], ["Zr", 0.3197, 0.3291, 0.907], ["O", 0.5595, 0.866, 0.6868], ["O", 0.7184, 0.8498, 0.8709], ["Zr", 0.3039, 0.305, 0.7201], ["O", 0.8771, 0.3732, 0.9794], ["Tm", 0.9495, 0.239, 0.7516], ["O", 0.0331, 0.63, 0.6796], ["O", 0.0788, 0.4098, 0.574], ["O", 0.5658, 0.286, 0.5907], ["O", 0.116, 0.6235, 0.9819], ["Zr", 0.9727, 0.2861, 0.8832], ["Tm", 0.3919, 0.9504, 0.562], ["Zr", 0.4453, 0.4698, 0.8299], ["O", 0.433, 0.3474, 0.7687], ["O", 0.4097, 0.5734, 0.8839], ["O", 0.6713, 0.0854, 0.8459], ["O", 0.1999, 0.2283, 0.4954], ["Tm", 0.4077, 0.5415, 0.6541], ["O", 0.0549, 0.5248, 0.4966], ["Tm", 0.6622, 0.1441, 0.5545], ["O", 0.673, 0.6068, 0.8682], ["Zr", 0.8167, 0.9507, 0.8237], ["O", 0.9511, 0.8469, 0.7919], ["O", 0.8744, 0.8755, 0.4666], ["Zr", 0.7815, 0.712, 0.9164], ["Zr", 0.1818, 0.2488, 0.5616], ["O", 0.9855, 0.3897, 0.7036], ["O", 0.4854, 0.3239, 0.8694], ["O", 0.4751, 0.3541, 0.68], ["Zr", 0.6477, 0.904, 0.624], ["O", 0.5154, 0.5839, 0.7157], ["N", 0.222, 0.628, 0.8007], ["Zr", 0.9202, 0.5025, 0.551], ["O", 0.7311, 0.437, 0.6878], ["O", 0.308, 0.1285, 0.5834], ["Tm", 0.0487, 0.9682, 0.7488], ["O", 0.742, 0.7592, 0.5968], ["O", 0.3705, 0.8923, 0.4782], ["Tm", 0.0916, 0.4522, 0.6492], ["O", 0.807, 0.3539, 0.8746], ["O", 0.2295, 0.5875, 0.6157], ["O", 0.9917, 0.1883, 0.8283], ["N", 0.1922, 0.9991, 0.7997], ["O", 0.9859, 0.5882, 0.7801], ["O", 0.8878, 0.4981, 0.6209], ["N", 0.6078, 0.102, 0.9712], ["Zr", 0.1356, 0.4617, 0.7955], ["O", 0.232, 0.2913, 0.6513], ["O", 0.3312, 0.7179, 0.6835], ["O", 0.782, 0.6963, 0.6972]]}, "structure_after_r2scan": {"lattice_angstrom": [[10.88, 0.0, 0.0], [0.0, 10.88, 0.0], [0.0, 0.0, 29.783]], "sites_fractional": [["Si", 0.9856, 0.9839, 0.4613], ["Si", 0.276, 0.2776, 0.4525], ["Si", 0.9971, 0.4746, 0.4522], ["Si", 0.2768, 0.7771, 0.4649], ["Si", 0.4894, 0.9844, 0.4615], ["Si", 0.7599, 0.2998, 0.4617], ["Si", 0.4781, 0.5009, 0.4547], ["Si", 0.7758, 0.7641, 0.4564], ["Si", 0.1311, 0.3708, 0.4058], ["Si", 0.3876, 0.1278, 0.4136], ["Si", 0.1314, 0.8807, 0.4162], ["Si", 0.3695, 0.6396, 0.4118], ["Si", 0.6276, 0.3925, 0.4103], ["Si", 0.8708, 0.1359, 0.4197], ["Si", 0.626, 0.8734, 0.4144], ["Si", 0.8841, 0.6241, 0.4113], ["Si", 0.9962, 0.2441, 0.366], ["Si", 0.2544, 0.0039, 0.3675], ["Si", 0.0082, 0.7545, 0.3668], ["Si", 0.252, 0.5071, 0.3645], ["Si", 0.5074, 0.2544, 0.3661], ["Si", 0.7518, 0.0052, 0.3688], ["Si", 0.503, 0.7528, 0.3656], ["Si", 0.7542, 0.5076, 0.364], ["Si", 0.125, 0.125, 0.3196], ["Si", 0.375, 0.375, 0.3196], ["Si", 0.125, 0.625, 0.3196], ["Si", 0.375, 0.875, 0.3196], ["Si", 0.625, 0.125, 0.3196], ["Si", 0.875, 0.375, 0.3196], ["Si", 0.625, 0.625, 0.3196], ["Si", 0.875, 0.875, 0.3196], ["Si", 0.0, 0.0, 0.274], ["Si", 0.25, 0.25, 0.274], ["Si", 0.0, 0.5, 0.274], ["Si", 0.25, 0.75, 0.274], ["Si", 0.5, 0.0, 0.274], ["Si", 0.75, 0.25, 0.274], ["Si", 0.5, 0.5, 0.274], ["Si", 0.75, 0.75, 0.274], ["Si", 0.125, 0.375, 0.2283], ["Si", 0.375, 0.125, 0.2283], ["Si", 0.125, 0.875, 0.2283], ["Si", 0.375, 0.625, 0.2283], ["Si", 0.625, 0.375, 0.2283], ["Si", 0.875, 0.125, 0.2283], ["Si", 0.625, 0.875, 0.2283], ["Si", 0.875, 0.625, 0.2283], ["Si", 0.0, 0.25, 0.1826], ["Si", 0.25, 0.0, 0.1826], ["Si", 0.0, 0.75, 0.1826], ["Si", 0.25, 0.5, 0.1826], ["Si", 0.5, 0.25, 0.1826], ["Si", 0.75, 0.0, 0.1826], ["Si", 0.5, 0.75, 0.1826], ["Si", 0.75, 0.5, 0.1826], ["Si", 0.125, 0.125, 0.137], ["Si", 0.375, 0.375, 0.137], ["Si", 0.125, 0.625, 0.137], ["Si", 0.375, 0.875, 0.137], ["Si", 0.625, 0.125, 0.137], ["Si", 0.875, 0.375, 0.137], ["Si", 0.625, 0.625, 0.137], ["Si", 0.875, 0.875, 0.137], ["Si", 0.9993, 0.9991, 0.0908], ["Si", 0.2495, 0.247, 0.0893], ["Si", 0.0038, 0.4954, 0.0921], ["Si", 0.2561, 0.7421, 0.0903], ["Si", 0.4968, 0.999, 0.0911], ["Si", 0.7445, 0.2544, 0.0915], ["Si", 0.4997, 0.4978, 0.087], ["Si", 0.7484, 0.7502, 0.0911], ["Si", 0.121, 0.3685, 0.0427], ["Si", 0.3655, 0.1131, 0.0432], ["Si", 0.1221, 0.864, 0.0478], ["Si", 0.3793, 0.6242, 0.0371], ["Si", 0.6166, 0.3627, 0.0399], ["Si", 0.8659, 0.1242, 0.0473], ["Si", 0.6211, 0.8736, 0.0453], ["Si", 0.8749, 0.6193, 0.049], ["Si", 0.9658, 0.2624, 0.9996], ["Si", 0.2583, 0.9602, 0.9986], ["Si", 0.012, 0.725, 0.0016], ["Si", 0.2167, 0.519, 0.9975], ["Si", 0.5053, 0.2082, 0.9948], ["Si", 0.7163, 0.0255, 0.0019], ["Si", 0.4911, 0.7787, 0.9911], ["Si", 0.7735, 0.4764, 0.0036], ["Zr", 0.9, 0.5261, 0.7256], ["O", 0.5287, 0.7925, 0.5809], ["O", 0.6762, 0.2057, 0.7502], ["O", 0.949, 0.0216, 0.8813], ["O", 0.4972, 0.626, 0.8023], ["Zr", 0.3922, 0.8958, 0.6928], ["O", 0.286, 0.3737, 0.8302], ["Zr", 0.6269, 0.647, 0.5573], ["O", 0.3139, 0.8965, 0.6264], ["N", 0.6616, 0.2773, 0.5043], ["Zr", 0.6425, 0.3829, 0.7396], ["Tm", 0.6946, 0.0137, 0.7347], ["O", 0.4061, 0.8212, 0.7558], ["O", 0.9848, 0.1889, 0.9506], ["O", 0.0771, 0.1398, 0.6001], ["O", 0.7418, 0.5629, 0.7688], ["Tm", 0.1855, 0.7505, 0.6446], ["O", 0.5406, 0.0254, 0.511], ["O", 0.643, 0.3855, 0.8106], ["O", 0.7599, 0.9989, 0.6677], ["N", 0.5167, 0.5553, 0.5074], ["O", 0.2428, 0.4575, 0.9489], ["O", 0.2512, 0.7152, 0.5137], ["O", 0.1615, 0.9879, 0.9573], ["N", 0.5733, 0.7627, 0.9413], ["O", 0.8171, 0.2309, 0.6039], ["O", 0.711, 0.8509, 0.779], ["Zr", 0.7359, 0.3941, 0.6192], ["Zr", 0.6587, 0.7054, 0.7415], ["Tm", 0.0625, 0.6822, 0.8336], ["O", 0.9863, 0.6614, 0.5656], ["O", 0.953, 0.785, 0.9541], ["O", 0.0337, 0.4104, 0.84], ["Tm", 0.1903, 0.0632, 0.6523], ["O", 0.8521, 0.3714, 0.7692], ["O", 0.8864, 0.3889, 0.4782], ["Tm", 0.251, 0.5331, 0.5432], ["O", 0.7928, 0.9769, 0.5776], ["O", 0.1937, 0.8935, 0.7003], ["Zr", 0.3623, 0.6383, 0.751], ["O", 0.9148, 0.6133, 0.8733], ["Tm", 0.915, 0.8454, 0.5468], ["N", 0.5705, 0.5112, 0.6013], ["Zr", 0.5202, 0.6837, 0.8804], ["O", 0.0235, 0.9907, 0.5138], ["Tm", 0.4445, 0.2006, 0.6274], ["O", 0.0075, 0.8621, 0.6205], ["O", 0.3563, 0.3531, 0.5647], ["Zr", 0.978, 0.9901, 0.9433], ["Zr", 0.5324, 0.3851, 0.5407], ["O", 0.4769, 0.8619, 0.8635], ["Zr", 0.2216, 0.167, 0.8222], ["O", 0.0252, 0.0908, 0.6946], ["Zr", 0.8238, 0.4711, 0.8314], ["O", 0.2885, 0.4695, 0.7161], ["O", 0.3734, 0.0907, 0.6872], ["Zr", 0.4, 0.9453, 0.8095], ["O", 0.7462, 0.5619, 0.9604], ["O", 0.7541, 0.7235, 0.5087], ["O", 0.7652, 0.4857, 0.5566], ["O", 0.8763, 0.0361, 0.7673], ["Tm", 0.9095, 0.6884, 0.6367], ["O", 0.1839, 0.2319, 0.889], ["N", 0.1908, 0.2493, 0.76], ["O", 0.3725, 0.8733, 0.9794], ["Zr", 0.5731, 0.1897, 0.8164], ["Tm", 0.6172, 0.9642, 0.9101], ["O", 0.4196, 0.2691, 0.9559], ["Tm", 0.9113, 0.0697, 0.6297], ["O", 0.519, 0.0423, 0.7705], ["O", 0.3738, 0.3883, 0.4717], ["O", 0.7916, 0.9698, 0.9577], ["O", 0.4036, 0.1169, 0.8386], ["O", 0.5483, 0.032, 0.6034], ["Zr", 0.3287, 0.3465, 0.9069], ["O", 0.5788, 0.8526, 0.6885], ["O", 0.7564, 0.8445, 0.8791], ["Zr", 0.3352, 0.282, 0.7186], ["O", 0.874, 0.3747, 0.9854], ["Tm", 0.9707, 0.2197, 0.7504], ["O", 0.0564, 0.6243, 0.6792], ["O", 0.1095, 0.4015, 0.5741], ["O", 0.5943, 0.2724, 0.5918], ["O", 0.1158, 0.6268, 0.9848], ["Zr", 0.9902, 0.2519, 0.8774], ["Tm", 0.4066, 0.9352, 0.5613], ["Zr", 0.463, 0.4468, 0.8268], ["O", 0.4618, 0.3268, 0.7684], ["O", 0.4135, 0.5356, 0.8864], ["O", 0.6838, 0.0677, 0.8478], ["O", 0.2027, 0.2253, 0.4963], ["Tm", 0.4329, 0.5266, 0.6553], ["O", 0.0751, 0.517, 0.4971], ["Tm", 0.6818, 0.1292, 0.5541], ["O", 0.6797, 0.5962, 0.8689], ["Zr", 0.8351, 0.9441, 0.8279], ["O", 0.9827, 0.8402, 0.8076], ["O", 0.8786, 0.8727, 0.4684], ["Zr", 0.7933, 0.688, 0.9162], ["Zr", 0.196, 0.2323, 0.5626], ["O", 0.0351, 0.3968, 0.7157], ["O", 0.4965, 0.3075, 0.8686], ["O", 0.4992, 0.3386, 0.6792], ["Zr", 0.6602, 0.8928, 0.6244], ["O", 0.535, 0.5703, 0.7175], ["N", 0.228, 0.6105, 0.7961], ["Zr", 0.9479, 0.4908, 0.5518], ["O", 0.7581, 0.4223, 0.6869], ["O", 0.3174, 0.1056, 0.583], ["Tm", 0.0717, 0.9465, 0.7539], ["O", 0.7553, 0.7462, 0.5997], ["O", 0.3762, 0.8898, 0.4805], ["Tm", 0.1199, 0.4433, 0.651], ["O", 0.8264, 0.3303, 0.8725], ["O", 0.2547, 0.5736, 0.6145], ["O", 0.0233, 0.1699, 0.8195], ["N", 0.2194, 0.9865, 0.8004], ["O", 0.9853, 0.5762, 0.7822], ["O", 0.9202, 0.4806, 0.6232], ["N", 0.6016, 0.099, 0.9737], ["Zr", 0.148, 0.4434, 0.7838], ["O", 0.2505, 0.2775, 0.652], ["O", 0.3505, 0.7047, 0.6833], ["O", 0.8032, 0.6868, 0.6988]]}, "definitions": "The barrier for holes is the channel's valence edge less the insulator's, and that for electrons is the insulator's conduction edge less the channel's. By our own rule, the glass's valence edge passes over one filled level for every 20 anions, which in oxides usually puts it 0.2 to 0.7 eV under the highest, and with nitrogen can put it further. Its conduction edge passes over up to as many empty levels that are spread over fewer than ten atoms.", "run_times": ["r²SCAN and HSE06 on the channel's crystal in our DFT code (8 atoms): 26 s on 16 vCPUs (Intel Xeon).", "melt, quench and vibrations of the glass with PET-MAD, 6 runs (95 atoms): 1,301 to 2,140 s each on 4 vCPUs (AMD EPYC, Intel Xeon).", "r²SCAN relaxation of the glass in our DFT code, 6 runs (95 atoms): 173 to 397 s each on 16 vCPUs (AMD EPYC, Intel Xeon).", "levels of the glass in our DFT code, once with HSE06 and twice with dielectric-dependent PBE0, 6 runs (95 atoms): 188 to 353 s each on 16 vCPUs (AMD EPYC, Intel Xeon).", "melt and quench of the insulator on the channel with PET-MAD, 10 runs (212 atoms): 607 to 1,398 s each on 16 vCPUs (AMD EPYC, Intel Xeon).", "r²SCAN relaxation of the stack in our DFT code, 10 runs (212 atoms): 144 to 315 s each on 16 vCPUs (AMD EPYC, Intel Xeon)."]}